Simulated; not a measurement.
{"formula": "Pt5InSi", "space_group": "P4/mmm", "property": "surface energy and work function", "of": {"face": "(0 0 1)", "terminations": ["PtIn, with 2 Pt at 2.11 Å beneath it as cut", "2 Pt, with Si at 1.44 Å beneath it as cut"]}, "method": {"name": "r²SCAN on a slab", "program": "dft", "known_error": "In our r²SCAN tests, work functions were 0.2 eV too low on average and up to 0.7 (37 faces of 16 crystals), and five elements' mean surface energies within 21% of measurement; compounds' are untested."}, "notes": ["The surface stress is rough: in our test on one face of a metal, it went from 0.8 to 1.9 N/m with the mesh and the thickness.", "The cut breaks 25.5 Pt–In (2.89 Å) and 25.5 Pt–Pt (2.89 Å) bonds per nm², for the two new faces together.", "The slab's two sides differ, so its energy and stress are their means, and any pair of numbers is in the order of the terminations.", "The slab is bare and stoichiometric. A learned potential (PET-OMat) chose its cut and starting positions, from which r²SCAN relaxed it, with its middle held. A reconstruction may have been missed, and no other thickness was tried.", "The values leave out spin–orbit coupling."], "structure": {"cell": {"a": 3.96, "c": 7.093}, "sites": [["Pt", "1a", 0, 0, 0], ["Pt", "4i", 0, 0.5, 0.2969], ["In", "1c", 0.5, 0.5, 0], ["Si", "1b", 0, 0, 0.5]], "relaxed_in": "r²SCAN", "starting_structure": "a calculated one from the Materials Project", "slab": {"atoms": 14, "thickness_A": 14.2, "surface_cell": {"a": 3.96, "b": 3.96, "gamma": 90.0}}}, "values": {"mean_surface_energy_J_per_m2": 1.69, "work_function_eV": [4.69, 5.42], "mean_tensile_surface_stress_averaged_over_directions_N_per_m": 2.9, "outer_atoms_move_out_from_slab_middle_A": [{"Pt": -0.08, "In": 0.06}, {"Pt": -0.03}]}, "ground_state": {"method": "r²SCAN", "program": "dft", "energy_above_hull_meV_per_atom": 0, "magnetic_order": "none"}, "run_times": {"this_property": ["The learned potential PET-OMat, first guess at the structure, which DFT may not use (7 atoms): 11 s on 4 vCPUs (AMD EPYC).", "The learned potential PET-OMat, screening and relaxations of candidate slabs, 3 runs (at most 112 atoms): from 30 s (1 face) to 2.6 min (13 faces) on 16 vCPUs (AMD EPYC), summing to 3.8 min.", "r²SCAN relaxation in a fixed cell, 4 runs (cell with vacuum, 4 steps): from 15 s (14 atoms, 100 k-points) to 82 s (56 atoms, 25 k-points) on 16 vCPUs (AMD EPYC), summing to 3.0 min.", "r²SCAN single point, 4 runs: from 16 s (14 atoms, 833 k-points) to 1.9 min (56 atoms, 49 k-points, cell with vacuum) on 16 vCPUs (AMD EPYC), summing to 3.7 min.", "r²SCAN single point, 4 runs: from 28 s (7 atoms, 1,960 k-points) to 63 s (7 atoms, 1,800 k-points) on 4 vCPUs (AMD EPYC), summing to 3.1 min.", "Together these used 3.0 vCPU-hours.", "These runs were for 4 cuts of its faces together."]}}